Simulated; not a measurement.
{"subject": "γ-InSe with As on 2% of the Se sites (3.4×10²⁰ cm⁻³)", "series": ["Dopants on 2% of the Se sites of γ-InSe (3.4×10²⁰ cm⁻³)", "As on Se in γ-InSe"], "host": {"name": "γ-InSe", "space_group": "R3m", "conventional_vectors_ang": {"a": [4.019, 0.0, 0.0], "b": [-2.01, 3.481, 0.0], "c": [0.0, 0.0, 25.252]}, "about": "Its lattice was relaxed beforehand in our DFT code, with r²SCAN+rVV10. It's the bulk layered crystal, and not a monolayer. Where the cell has several layers, only one holds a dopant.", "conduction_edge_at": "Z", "valence_edge_at": "Z"}, "cell": {"about": "One neutral dopant in a periodic cell with the undoped lattice, so the dopants form an ordered array, all of them substitutional, with no pairs, clusters or compensating defects. It doesn't show whether so much can be dissolved, or how much of it would be active in a real sample. In particular, one neutral dopant can't form a negative DX centre by taking another's electron.", "formula": "In50Se49As", "nearest_dopants_apart_ang": 14.3, "vectors_ang": [[-10.048, -5.801, 8.417], [-10.048, 5.801, -8.417], [0.0, -11.602, -8.417]]}, "structure": {"method": "r²SCAN+rVV10 in VASP 6.6.1 (our patched build), on a k-mesh of 3×3×3, through Γ, with our own optimiser. PBEsol first relaxed 12 starts with no symmetry in a cell of 64 atoms: the dopant on each of the 2 distinct sites, and on the best one or two, with its neighbours moved out or in, with a bond broken in either of two ways, and shaken. r²SCAN+rVV10 then relaxed the lowest few there, each with the symmetry that it nearly had, and the best once more with no symmetry and a bond stretched. The lowest, and up to three others that might be lower at this concentration, were then relaxed in this cell. A form with less symmetry is taken only if it's lower by about 0.03 eV. In r²SCAN+rVV10, a dopant whose valence differs from the replaced atom's began with a moment, and unless one is given lost it, or was lower without it. A hybrid's own relaxation, which wasn't run, might trap a carrier that this leaves free.", "site": "Se 3a, beside 3 In (in its layer's lower half, along z)", "point_group": "3m", "keeps_the_site's_symmetry": true, "dopant's_move_ang": 0.16, "bonds_ang": ["In 2.594", "In 2.594", "In 2.594"], "the_replaced_atom's_bonds_ang": ["In 2.645", "In 2.645", "In 2.645"], "atoms_near_the_dopant_ang": ["As 0.000 0.000 0.000", "In 1.931 1.115 1.326", "In -1.931 1.115 1.326", "In 0.000 -2.230 1.326", "Se -2.009 -1.160 -2.917", "Se 0.000 2.319 -2.917", "Se 2.009 -1.160 -2.917", "Se -2.029 3.512 0.166", "Se -2.027 -3.513 0.166", "Se -4.056 0.001 0.166", "Se 2.029 3.512 0.166", "Se 2.027 -3.513 0.166", "Se 4.056 0.001 0.166", "In 0.000 0.000 -4.184"], "other_forms": [{"energy_over_it_eV": 0.0, "site": "Se 3a, beside 3 In (in its layer's upper half, along z)", "point_group": "3m", "keeps_the_site's_symmetry": true, "dopant's_move_ang": 0.16, "bonds_ang": ["In 2.595", "In 2.595", "In 2.595"]}], "notes": ["Another site or form lies close, and the other methods might prefer it."]}, "lattice_strain": {"method": "r²SCAN+rVV10 in VASP 6.6.1 (our patched build): the doped cell's stress, less the undoped cell's and corrected for the plane waves' cutoff and the forces left on its atoms, over the host's stiffness. This is the strain that would free the cell, to first order, averaged over the dopant's orientations. It includes the free carriers' own effect. The bands below are at the undoped lattice, and the gap's further change is the undoped host's under this strain, in r²SCAN+rVV10.", "known_error": "Against measured lattices, for 17 dopants in Si, Ge, diamond, GaAs, GaSb and two oxides, the median error in the strain over the dopants' density was 0.25 Å³, or 9%, with every sign right, which passed our check. In those oxides, Nb's in SrTiO₃ was 1% too large, and Sn's in In₂O₃ 37% too small. It has no layered host.", "mean_linear_strain_percent": -0.097, "by_axis_percent": {"across c": 0.243, "along c": -0.777}, "linear_strain_over_the_dopants'_density_ang3": -2.85, "gap's_further_change_eV": -0.079}, "bands": {"method": "Each method is a self-consistent run in VASP 6.6.1 (our patched build) on the structure above, with a Gaussian smearing of 0.08 eV and no spin–orbit coupling. Our own script unfolds its orbitals by projecting them on the host's Bloch states. A doped cell's band edge is where most of the weight of the host's edge state has gone, so the dopant's own states may lie in the gap beyond it. Where the dopant splits degenerate states, an edge or valley is the mean of those that fold onto one k-point of the cell. Changes are from the same cell with no dopant, and an edge's own shift is against the mean potential at the cores of the host's atoms beyond the dopant's neighbours. A share on an atom is that of the weight within all the atoms' spheres. Carriers count as free where over half of their orbital (or 35%, if that gives a whole number of them) lies on the host's few states nearest the edge, or nearly all on its nearest dozen, and the edge itself holds some. Two filled orbitals that share one such state evenly count as one. The plane waves reach 330 eV, with the PAW files As_GW, In_d_GW and Se_GW. The undoped host's Fermi surface for that many carriers comes from fine k-meshes of its primitive cell, in the same method, at 0 K, and gives the rigid bands' values. The unfolded band's shift and slope at 4 pairs of k-points then give the values with the dopant, and those with the same carriers in a uniform background in its place. Those points lie away from the array's Bragg planes, on HSE06's surface for the nearest of 0.5, 1, 2 or 3 carriers in the cell. An ordered array also slows an orbital just by mixing in the host's states that it folds nearby, as a random alloy wouldn't. So the slope is divided by that which the same mixture of up to 14 of the nearest would have in the rigid bands. The Fermi level and the edges keep the array's repulsion between those states, except among nearly level ones, whose mean is taken. The optical mass is ne²/ε₀ωp², with ωp unscreened, so a measured plasma edge lies lower by about √ε∞. It has no enhancement by phonons. None of these functionals has the carriers' dynamical screening, which narrows a real doped crystal's gap, and only the hybrid has part of their exchange. The absorption edge is the lowest vertical transition that the carriers don't block, whether or not it's allowed, with no excitons or band tails. The band that holds no carriers is taken to shift as its edge does. The array folds host states near the valence edge onto each other, and the dopant's self-consistent potential mixes them. The scattering potential is the root-mean-square matrix element between those that first become nearly level, about 0.27 eV from the edge and 0.62 Å⁻¹ apart, times the cell's volume. Where a second band is nearly level at the same wavevector, the mean includes the element with it too, which may be zero by symmetry. In the Born approximation the rate of scattering between them goes as its square. It isn't a mobility, and says nothing of scattering between other states. It's left out where the dopant mixes them strongly with further levels.", "known_error": "The masses missed our check against measured plasma energies: for 10 pairs of host and dopant, HSE06's median error was 32%, and the meta-GGAs' 19 to 34%. In HSE06, Mo in In₂O₃ got no mass, and counts as a miss. P in Ge was within 1%, Sn in In₂O₃ about 10% too light, C in GaAs 45% too heavy, and Nb in SrTiO₃ 65% too light. Two labs' masses for Al in ZnO themselves differ by a factor of 1.8. The rise of the absorption edge, or of the Fermi level over the valence edge, missed our check: for 10 donors in oxides and GaN, HSE06's was always above the measured one, by a median of 0.24 eV, or 82%, and the meta-GGAs' by 0.23 to 0.29 eV. It had the right order in 39 of the 41 pairs of one lab's samples that differ by over 0.05 eV. The gap's narrowing by carriers missed our check: for Si in β-Ga₂O₃ and Zn in GaAs, HSE06 gave only about 12% of that inferred from measurements, and the meta-GGAs about 5%. In our tests on F in ZnO and Al in Si, a cutoff of 620 eV with finer grids moved the meta-GGAs' change of gap, Fermi level and mass by at most 1%. For Al in 54 atoms of Si, a finer k-mesh moved HSE06's by 3%, 1% and under 1%. The array's shape matters. For 147 dopants in two shapes of cell, scaled to one concentration, r²SCAN's change of gap differed by a median of 0.012 eV (28% of it), and for one in ten by over 0.04 eV, or more than its own size. Between two shapes of cell, for 120 donors and acceptors in r²SCAN, the dopant's effect on the Fermi level differed by a median of 0.006 eV (2% of its depth), and for one in ten by over 0.04 eV (9%). Its effect on the mass differed by under 4% of the mass for nine in ten.", "r²SCAN, a meta-GGA": {"k_mesh": "3×3×3, through Γ", "spin": "It was run without spin.", "outcome": "Each dopant gives 1 free hole to the host's valence band, or 3.4×10²⁰ cm⁻³.", "undoped_gap_eV": 0.812, "gap_change_eV": -0.057, "conduction_edge": {"shift_eV": 0.037, "weight_kept_percent": 99, "on_the_dopant_percent": 0.8}, "valence_edge": {"shift_eV": 0.094, "weight_kept_percent": 91, "on_the_dopant_percent": 6.2, "split_between": [{"shift_eV": -0.51, "weight_percent": 8}, {"shift_eV": 0.094, "weight_percent": 91}]}, "free_holes": {"with_the_dopant": {"optical_mass_in_electron_masses": 0.494, "unscreened_plasma_energy_eV": 0.974}, "undoped_in_a_uniform_background": {"gap_change_eV": 0.011, "fermi_level_below_the_valence_edge_eV": 0.239, "absorption_edge's_rise_eV": 0.466, "optical_mass_in_electron_masses": 0.488, "unscreened_plasma_energy_eV": 0.979}, "undoped_with_rigid_bands": {"fermi_level_below_the_valence_edge_eV": 0.239, "absorption_edge's_rise_eV": 0.456, "optical_mass_in_electron_masses": 0.486, "optical_mass_by_axis": {"across c": 1.41, "along c": 0.211}, "unscreened_plasma_energy_eV": 0.981, "states_at_the_fermi_level_per_eV_cm3": 2.4e+21}, "rigid_bands'_change_with_spin_orbit_coupling": {"fermi_level's_depth_eV": 0.012, "optical_mass_percent": 1}}, "band_at_the_fermi_surface": {"slope_over_the_undoped_band's": 0.99, "at_each_pair_of_k_points": [0.97, 0.98, 0.98, 1.0], "with_only_the_seven_nearest_put_down_to_the_array": 0.96, "with_the_array's_own_slowing": 0.76, "weight_kept_percent": 72, "on_the_dopant_percent": 10.0, "mostly_in_its_shell": "p", "on_the_replaced_atom_when_undoped_percent": 1.4}, "scattering_potential_for_holes_eV_ang3": 240.0, "notes": ["It's given no Fermi level with the dopant, since in such layered cells the sampled k-points often disagree with the cell's own k-mesh. Its mass rests on the same points, and so is uncertain."]}, "TASK, a meta-GGA made for band gaps": {"k_mesh": "3×3×3, through Γ", "spin": "It was run without spin.", "outcome": "Each dopant gives 1 free hole to the host's valence band, or 3.4×10²⁰ cm⁻³.", "undoped_gap_eV": 1.487, "gap_change_eV": -0.07, "conduction_edge": {"shift_eV": 0.037, "weight_kept_percent": 99, "on_the_dopant_percent": 0.8}, "valence_edge": {"shift_eV": 0.107, "weight_kept_percent": 90, "on_the_dopant_percent": 7.0, "split_between": [{"shift_eV": -0.502, "weight_percent": 10}, {"shift_eV": 0.107, "weight_percent": 90}]}, "free_holes": {"with_the_dopant": {"optical_mass_in_electron_masses": 0.545, "unscreened_plasma_energy_eV": 0.927}, "undoped_in_a_uniform_background": {"gap_change_eV": 0.011, "fermi_level_below_the_valence_edge_eV": 0.248, "absorption_edge's_rise_eV": 0.469, "optical_mass_in_electron_masses": 0.526, "unscreened_plasma_energy_eV": 0.943}, "undoped_with_rigid_bands": {"fermi_level_below_the_valence_edge_eV": 0.248, "absorption_edge's_rise_eV": 0.458, "optical_mass_in_electron_masses": 0.524, "optical_mass_by_axis": {"across c": 1.33, "along c": 0.237}, "unscreened_plasma_energy_eV": 0.945, "states_at_the_fermi_level_per_eV_cm3": 2.3e+21}}, "band_at_the_fermi_surface": {"slope_over_the_undoped_band's": 0.96, "at_each_pair_of_k_points": [0.93, 0.95, 0.95, 0.99], "with_only_the_seven_nearest_put_down_to_the_array": 0.94, "with_the_array's_own_slowing": 0.71, "weight_kept_percent": 68, "on_the_dopant_percent": 12.0, "mostly_in_its_shell": "p", "on_the_replaced_atom_when_undoped_percent": 1.5}, "scattering_potential_for_holes_eV_ang3": 280.0, "notes": ["It's given no Fermi level with the dopant, since in such layered cells the sampled k-points often disagree with the cell's own k-mesh. Its mass rests on the same points, and so is uncertain.", "The mass with the dopant is rough, and may change much with the cell, since the band keeps only 68% of its weight at the sampled k-points."]}, "LAK, a meta-GGA made for gaps and bonding": {"k_mesh": "3×3×3, through Γ", "spin": "It was run without spin.", "outcome": "Each dopant gives 1 free hole to the host's valence band, or 3.4×10²⁰ cm⁻³.", "undoped_gap_eV": 1.152, "gap_change_eV": -0.066, "conduction_edge": {"shift_eV": 0.038, "weight_kept_percent": 99, "on_the_dopant_percent": 0.8}, "valence_edge": {"shift_eV": 0.104, "weight_kept_percent": 90, "on_the_dopant_percent": 7.0, "split_between": [{"shift_eV": -0.483, "weight_percent": 10}, {"shift_eV": 0.104, "weight_percent": 90}]}, "free_holes": {"with_the_dopant": {"optical_mass_in_electron_masses": 0.519, "unscreened_plasma_energy_eV": 0.95}, "undoped_in_a_uniform_background": {"gap_change_eV": 0.007, "fermi_level_below_the_valence_edge_eV": 0.237, "absorption_edge's_rise_eV": 0.453, "optical_mass_in_electron_masses": 0.504, "unscreened_plasma_energy_eV": 0.964}, "undoped_with_rigid_bands": {"fermi_level_below_the_valence_edge_eV": 0.237, "absorption_edge's_rise_eV": 0.446, "optical_mass_in_electron_masses": 0.503, "optical_mass_by_axis": {"across c": 1.44, "along c": 0.219}, "unscreened_plasma_energy_eV": 0.965, "states_at_the_fermi_level_per_eV_cm3": 2.4e+21}}, "band_at_the_fermi_surface": {"slope_over_the_undoped_band's": 0.97, "at_each_pair_of_k_points": [0.95, 0.96, 0.96, 0.99], "with_only_the_seven_nearest_put_down_to_the_array": 0.94, "with_the_array's_own_slowing": 0.72, "weight_kept_percent": 68, "on_the_dopant_percent": 12.0, "mostly_in_its_shell": "p", "on_the_replaced_atom_when_undoped_percent": 1.4}, "scattering_potential_for_holes_eV_ang3": 260.0, "notes": ["It's given no Fermi level with the dopant, since in such layered cells the sampled k-points often disagree with the cell's own k-mesh. Its mass rests on the same points, and so is uncertain.", "The mass with the dopant is rough, and may change much with the cell, since the band keeps only 68% of its weight at the sampled k-points."]}, "no_result": {"HSE06": "It wasn't run in this cell."}, "agreement": "The methods agree on the number of free carriers. At the undoped lattice the gap narrows in r²SCAN, TASK and LAK. Against the rigid bands', the optical mass changes by no more than 8% in r²SCAN, TASK and LAK."}, "run_times": ["PBEsol relaxation of a doped cell in VASP, 12 runs (64 atoms): 311 to 613 s each on 8 vCPUs (AMD EPYC, Intel Xeon).", "r²SCAN+rVV10 relaxation of a doped cell in VASP, 5 runs (64 to 100 atoms): 1,610 to 6,642 s each on 32 vCPUs (AMD EPYC, Intel Xeon).", "r²SCAN bands of the doped cell in VASP (100 atoms): 1,923 s on 32 vCPUs (AMD EPYC).", "r²SCAN bands of the undoped cell in VASP (100 atoms): 2,318 s on 32 vCPUs (AMD EPYC).", "r²SCAN bands of the undoped cell with carriers in a uniform background in VASP (100 atoms): 2,291 s on 32 vCPUs (Intel Xeon).", "TASK bands of the doped cell in VASP (100 atoms): 2,284 s on 32 vCPUs (AMD EPYC).", "TASK bands of the undoped cell in VASP (100 atoms): 2,125 s on 32 vCPUs (AMD EPYC).", "TASK bands of the undoped cell with carriers in a uniform background in VASP (100 atoms): 2,503 s on 32 vCPUs (AMD EPYC).", "LAK bands of the doped cell in VASP (100 atoms): 2,014 s on 32 vCPUs (Intel Xeon).", "LAK bands of the undoped cell in VASP (100 atoms): 1,933 s on 32 vCPUs (AMD EPYC).", "LAK bands of the undoped cell with carriers in a uniform background in VASP (100 atoms): 2,733 s on 32 vCPUs (Intel Xeon).", "r²SCAN+rVV10 stress of the doped cell in VASP (100 atoms): 3,288 s on 32 vCPUs (Intel Xeon).", "r²SCAN+rVV10 stress of the undoped cell in VASP (100 atoms): 3,310 s on 32 vCPUs (Intel Xeon)."]}